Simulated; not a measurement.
{"formula": "Y6Ge2As3Se", "space_group": "C2/m", "property": "orbital make-up of the electronic states", "method": {"name": "r²SCAN, with Löwdin's projections of the states", "program": "our DFT code", "known_error": "In our tests on 61 crystals, our DFT code and VASP agreed within 0.05 eV on a centre and 1 point on a share nine times in ten, but another choice of orbitals often changes a share by 10 to 60% of itself, and typically moves a centre by 0.1 eV, or by 0.3 for an early metal's d and 0.7 for a metal's p."}, "notes": ["Our DFT code projects the states on free atoms' orbitals, made orthogonal by Löwdin's method, and our own script averages over energy, so counts and shares are approximate.", "A shell's centre is the mean energy of the middle 80% of its filled states, over all its element's atoms, and its marks are the means around their 10% and 90% points. Its count includes its share of the bonds, so a formally empty shell has one too.", "Energies are from the Fermi level, and states are counted down to −17 eV. A shell may have gaps between its marks, so its centre is a mean and needn't be a level. Weight in a distant band can pull a mark far out, and the centre too.", "Densities of states are of both spins, and are converged to about 5%, except beside narrow peaks and in dips. Those at the Fermi level are averaged over about 0.1 eV, so beside a steep edge they take in its tail.", "The rest of the states lies in shells that aren't named, such as most elements' outer s, or in no orbital, as between the atoms. Most metals' empty p shells aren't projected on, so their neighbours' counts and shares take in part of that weight.", "The d shell of Y is wide enough to take in part of the neighbours' states, so its weight in the filled states and at the Fermi level can be too high.", "These states are calculated without spin–orbit coupling, which would split Se 4p."], "structure": {"cell": {"a": 18.057, "b": 4.069, "c": 8.352, "beta": 103.49}, "sites": [["Y", "4i", 0.1669, 0, 0.0864], ["Y", "4i", 0.1688, 0, 0.5834], ["Y", "4i", 0.4987, 0, 0.242], ["Ge", "4i", 0.334, 0, 0.1682], ["As", "2a", 0, 0, 0], ["As", "4i", 0.3358, 0, 0.6651], ["Se", "2c", 0, 0, 0.5]], "relaxed_in": "r²SCAN", "starting_structure": "a calculated one from the Alexandria database"}, "values": {"filled_shells": {"Y 4d": {"electrons_per_atom": 1.9, "centre_eV": null, "lower_mark_eV": null, "upper_mark_eV": -0.5}, "Ge 4s": {"electrons_per_atom": 1.4, "centre_eV": -7.62, "lower_mark_eV": -8.0, "upper_mark_eV": -6.5}, "Ge 4p": {"electrons_per_atom": 3.2, "centre_eV": -1.11, "lower_mark_eV": -2.8, "upper_mark_eV": -0.3}, "As 4s": {"electrons_per_atom": 1.5, "centre_eV": -10.36, "lower_mark_eV": -10.7, "upper_mark_eV": -9.8}, "As 4p": {"electrons_per_atom": 4.0, "centre_eV": -2.26, "lower_mark_eV": -3.4, "upper_mark_eV": -1.2}, "Se 4p": {"electrons_per_atom": 4.7, "centre_eV": -3.92, "lower_mark_eV": -4.6, "upper_mark_eV": -2.4}}, "states_at_the_fermi_level_per_eV_per_atom": 0.29, "mean_states_per_eV_per_atom_in_ranges_from_the_fermi_level": {"−1.5 to 0 eV": 0.61, "−0.3 to 0 eV": 0.4, "0 to 0.3 eV": 0.22, "0 to 1.5 eV": 0.2}, "shares_at_the_fermi_level_percent": {"Y 4d": 42, "Ge 4p": 41, "As 4p": 12, "Se 4p": 2, "the rest": 2}, "states_at_the_fermi_level_per_eV_per_atom_of_its_element": {"Y 4d": 0.25, "Ge 4s": 0.003, "Ge 4p": 0.73, "As 4s": 0.002, "As 4p": 0.15, "Se 4p": 0.054}}, "ground_state": {"method": "r²SCAN", "program": "our DFT code", "energy_above_hull_meV_per_atom": 47, "magnetic_order": "none"}, "notes_on_the_results": {"notes": ["Part of Y 4d lies far down, among the s bands, which pull its lower mark down to −8.1 eV, and can pull its centre too, which comes out at −2.39 eV, so neither is given as a value.", "Within 1.5 eV of the Fermi level the density of states, per eV and atom and averaged over about 0.1 eV, is highest (0.87) at the lower end of that range. Within 1.5 eV of the Fermi level it is lowest (0.12) at +0.50 eV."]}, "run_times": {"this_property": ["Our DFT code, r²SCAN single point with density of states (12 atoms, 405 k-points, 2,312-point k-mesh for the density of states): 1.9 min on 16 vCPUs (AMD EPYC)."]}}